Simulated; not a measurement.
{"step": "Si–H → bare Si + H in a nearby bond", "site": "a dangling bond on Si, backed by three Si", "place": "0.8 Å into the Si₀.₇₅Ge₀.₂₅ from interface 2, strained Si₀.₇₅Ge₀.₂₅(001) under SiO₂", "stack": "SiO₂ on strained Si₀.₇₅Ge₀.₂₅(001)", "series": ["H that leaves one passivated site, to end in a nearby bond (at H110, a dangling bond on Si, backed by three Si) in a stack of SiO₂ on strained Si₀.₇₅Ge₀.₂₅(001), by the charge", "the step X–H → bare X + H in a nearby bond (X is the site's own atom), at the dangling bonds in a stack of SiO₂ on strained Si₀.₇₅Ge₀.₂₅(001)"], "model": "The clean cell has 208 atoms and is 10.9 × 10.9 Å in the plane. It repeats 18 Å of Si₀.₇₅Ge₀.₂₅ and 12 Å of amorphous SiO₂, with no vacuum. In the plane the Si₀.₇₅Ge₀.₂₅ has r²SCAN's lattice constant of Si (a = 5.444 Å). The alloy is ordered, but its atoms that bond to the film's anions are all Si, and so are those that bear H. Its band edges are those of a 16-atom cell of another order, which in r²SCAN lay within 0.06 eV (about 10% of the gap) of the mean of six random 64-atom ones. The film is one small, fully bonded network of about 2.2 g/cm³, which stands in for the glass. The channel's atoms with one, two and three bonds to O number 2, 5 and 2 at interface 1, and 2, 5 and 0 at interface 2. The cell has the bonds of a model of SiO₂ on Si(001). That is one of 48 networks that were annealed by switching bonds under a model of springs, with six H atoms on chosen sorts of site. The learned potential PET-MAD relaxed the lowest, and r²SCAN chose among eight for a low energy, a clean gap, a small field in the channel and a usual density. The cell was aged until 47 anneals and pushes with PET-MAD proposed nothing that r²SCAN put 0.01 eV lower. r²SCAN then relaxed its atoms and its period. A real interface has many local structures, and this is only one. The disorder of so small a cell leaves a built-in field of about 0.5 V/nm in the film, in HSE06, which shifts its levels with depth. The alloy's order has two planes of pure Si and two of half Ge in turn, which a trend with depth will follow. The three planes beside interface 2 have no Ge.", "method": "Plane-wave PAW DFT in our DFT code, with waves that fade out about a cutoff of 510 eV and end at 561, the one k-point (¼, ¼, ¼) and 0.01 eV of Gaussian smearing. A model of springs sketched routes for this step, with its possible partners and the sides from which they meet. A learned potential followed those, and proposed 4 routes. The meta-GGA r²SCAN took a single point at each one's top, and relaxed the ends of each, with all atoms free in a fixed lattice. It ran a climbing-image nudged elastic band of five inner images on 3 of them, and the one with about the lowest top is given, with a preference for the named bonds and for low ends. The screened hybrid HSE06 then relaxed that route's ends and band again. The values in the double range-separated hybrid HISS are single points on HSE06's structures. The values in the GGA RPBE are single points on r²SCAN's structures. The periodic images of each stage's fitted dipole are removed by this study's own model of layered dielectrics. Every functional's start, top and end were solved with a search for lower electronic states. This is one step at one site of one model, and another mechanism can be lower. The energies have no vibrations, tunnelling or temperature.", "known_errors": "Against 10 measured activation energies of H₂'s reaction with dangling bonds and of the H's loss, with zero-point terms, HSE06 was 0.35 eV off on average (16% of their size). That missed our marks, but beat predicting no change between like cases. The others' mean misses were: HISS 0.36 eV (17%), r²SCAN 0.39 eV (18%). At the Si and Ge of a channel, its barriers counted from H₂ in the gas were on average 0.33 eV too low (21%), and its energies to free an H atom 0.48 eV too high (18%). Some of the measured barriers count from H₂ dissolved in the oxide, which could move that first error by 0.1 eV (6%) either way. Those are all in Si, SiGe, SiC or SiO₂, and no other material's, passivant's or step's energy was checked. In 162 cases drawn at random, a wider search from another seed found a top over 0.1 eV lower in r²SCAN for 11, by up to 1.05 eV (65% of its barrier). In 124 cases, VASP's r²SCAN barrier on the same structures differed by 0.01 eV on average (0.9%).", "notes": ["In HSE06 the path passes a well of at least 0.30 eV, so it is more than one step, and only one of its tops was climbed.", "In r²SCAN another route's end, with the products placed otherwise, lies 0.17 eV under this one's, so the barrier from there is that much higher."], "conventions": "The reaction energy is the end's less the start's. Each is this route's own local minimum, with the reactants or the products side by side, and their lowest form can lie well under it. Atoms keep their numbers in the clean stack, but for added ones and the site's own H, which follow those, and z runs across the layers. Each near atom is given in one periodic image, so a bond may cross the cell's edge. An IAO charge is an atom's charge in our DFT code's intrinsic atomic orbitals.", "bonds_in_HSE06": {"broken": ["Si7–H209", "Si8–Si14"], "formed": ["Si8–H209", "Si14–H209"]}, "barrier_eV": {"HSE06": 2.46, "HISS": 2.74, "r²SCAN": 2.34, "RPBE": 2.19}, "reverse_barrier_eV": {"HSE06": 0.54, "HISS": 0.65, "r²SCAN": 0.5, "RPBE": 0.46}, "reaction_energy_eV": {"HSE06": 1.91, "HISS": 2.1, "r²SCAN": 1.84, "RPBE": 1.73}, "agreement_of_the_functionals": {"spread_of_the_barrier": "0.55 eV, or 22% of HSE06's barrier", "all_give_the_reaction_energy_one_sign": true}, "paths": {"HSE06": {"distance_along_it_angstrom": [0.0, 0.9, 1.72, 2.64, 3.61, 4.41, 6.11], "uncorrected_energy_eV": [0.0, 0.6, 1.74, 1.44, 1.7, 2.46, 1.91], "lengths_angstrom": {"Si7–H209": [1.48, 1.47, 1.55, 1.74, 1.7, 2.26, 3.68], "Si8–Si14": [2.36, 2.34, 2.35, 2.34, 2.36, 2.74, 3.0], "Si8–H209": [3.12, 2.42, 1.81, 1.56, 1.6, 1.55, 1.72], "Si14–H209": [4.75, 4.19, 3.61, 3.05, 2.51, 1.85, 1.55]}}, "r²SCAN": {"distance_along_it_angstrom": [0.0, 1.33, 2.96, 3.02, 4.24, 5.06, 6.0], "uncorrected_energy_eV": [0.0, 1.57, 1.49, 1.51, 2.34, 2.0, 1.84], "lengths_angstrom": {"Si7–H209": [1.48, 1.49, 1.69, 1.69, 2.23, 2.94, 3.6], "Si8–Si14": [2.36, 2.34, 2.33, 2.33, 2.73, 3.17, 3.05], "Si8–H209": [3.12, 1.99, 1.59, 1.59, 1.55, 1.59, 1.71], "Si14–H209": [4.76, 3.79, 2.84, 2.82, 1.87, 1.62, 1.56]}}}, "hydrogen's_vibrations_in_r²SCAN": {"moving_atoms_with_all_others_held": ["H209"], "harmonic_modes_per_cm": {"start": [569, 660, 2202], "top": ["378i", 597, 1739], "end": [575, 754, 1892]}, "zero_point_energy_to_add_eV": {"barrier": {"H": -0.068, "D": -0.048}, "reverse_barrier": {"H": -0.055, "D": -0.039}, "reaction_energy": {"H": -0.013, "D": -0.009}}}, "rates": {"about": "Estimates as (kT/h) exp(−barrier/kT), with any zero-point term above, and with no entropy or tunnelling. They are for atoms that already lie as at that end, so the supply of a reactant isn't in them. A barrier under 0.15 eV has none, nor has a path with no top between its ends, or an end that is held or that lies over a dip. The isotope ratio is from the harmonic partition functions of the modes above. An error of 0.1 eV is a factor of 18 at 125 °C, and of 6 at 400 °C.", "forward at 125 °C": {"log10_per_second": {"HSE06": -17.4, "HISS": -20.9, "r²SCAN": -15.8, "RPBE": -13.9}, "spread_in_decades": 7.0, "rate_over_that_with_D_for_every_moving_H": 2.0}, "forward at 400 °C": {"log10_per_second": {"HSE06": -4.8, "HISS": -6.9, "r²SCAN": -3.9, "RPBE": -2.7}, "spread_in_decades": 4.2, "rate_over_that_with_D_for_every_moving_H": 1.7}, "reverse at 125 °C": {"log10_per_second": {"HSE06": 6.8, "HISS": 5.4, "r²SCAN": 7.3, "RPBE": 7.8}, "spread_in_decades": 2.4, "rate_over_that_with_D_for_every_moving_H": 1.7}, "reverse at 400 °C": {"log10_per_second": {"HSE06": 9.5, "HISS": 8.7, "r²SCAN": 9.8, "RPBE": 10.1}, "spread_in_decades": 1.4, "rate_over_that_with_D_for_every_moving_H": 1.5}}, "electrons_in_HSE06": {"gap of Si₀.₇₅Ge₀.₂₅, eV": 0.91, "start": {"iao_charges": {"H209": -0.07, "Si7": 0.1, "Si8": 0.59, "Si14": -0.15}}, "top": {"iao_charges": {"H209": -0.01, "Si7": -0.17, "Si8": 0.69, "Si14": -0.1}, "localised orbitals over the valence edge of Si₀.₇₅Ge₀.₂₅": [{"eV": -0.26, "spin": "both", "filling": 1.0, "largest_shares": {"Si7": 0.2, "Si14": 0.04, "Si8": 0.03, "Si15": 0.03}}]}, "end": {"iao_charges": {"H209": -0.1, "Si7": -0.24, "Si8": 0.72, "Si14": 0.07}, "localised orbitals over the valence edge of Si₀.₇₅Ge₀.₂₅": [{"eV": -0.25, "spin": "both", "filling": 1.0, "largest_shares": {"Si7": 0.33, "Si8": 0.07}}]}}, "ends_in_HSE06": {"start": [{"atom": "H209", "bonds_angstrom": {"Si7": 1.48}}, {"atom": "Si7", "bonds_angstrom": {"H209": 1.48, "Si15": 2.36, "Si16": 2.373, "Si8": 2.418}, "bond_angles_degrees": [103.8, 108.0, 108.1, 108.1, 112.8, 115.6]}, {"atom": "Si8", "bonds_angstrom": {"O185": 1.664, "Si14": 2.362, "Si11": 2.381, "Si7": 2.418}, "bond_angles_degrees": [105.1, 105.5, 105.8, 108.1, 112.4, 119.0]}, {"atom": "Si14", "bonds_angstrom": {"Si5": 2.33, "Si23": 2.339, "Si22": 2.345, "Si8": 2.362}, "bond_angles_degrees": [97.6, 102.2, 108.6, 110.3, 115.3, 123.6]}], "end": [{"atom": "H209", "bonds_angstrom": {"Si14": 1.554, "Si8": 1.724}, "bond_angles_degrees": [132.0]}, {"atom": "Si7", "bonds_angstrom": {"Si8": 2.36, "Si15": 2.378, "Si16": 2.393}, "bond_angles_degrees": [97.6, 101.3, 105.5]}, {"atom": "Si8", "bonds_angstrom": {"O185": 1.645, "H209": 1.724, "Si7": 2.36, "Si11": 2.404}, "bond_angles_degrees": [82.5, 93.3, 112.4, 116.4, 120.4, 127.9]}, {"atom": "Si14", "bonds_angstrom": {"H209": 1.554, "Si22": 2.323, "Si5": 2.324, "Si23": 2.325}, "bond_angles_degrees": [98.2, 106.0, 107.1, 107.1, 116.2, 119.6]}]}, "near_atoms_in_HSE06_angstrom": {"start": {"H209": [-0.77, -2.07, -2.07], "Si8": [1.2, -0.1, -0.65], "Si14": [0.34, 1.64, 0.69], "Si7": [-0.49, -1.83, -0.63], "Si23": [-1.09, 0.34, 2.0], "Si15": [-2.36, -1.0, 0.54], "O185": [1.44, 0.37, -2.23], "Si11": [3.04, -1.01, 0.56], "O155": [-1.27, 2.45, -1.95], "Si5": [-0.7, 3.25, -0.64], "Si24": [1.75, -2.4, 1.97], "Si16": [0.37, -3.68, 0.57], "Si22": [1.66, 2.96, 2.11], "Si129": [2.53, 1.39, -2.87], "O154": [3.37, 1.87, -1.57], "O170": [-1.57, 0.81, -4.0], "Ge29": [-2.44, 1.71, 3.37], "O184": [0.37, 4.39, -1.14], "Si19": [4.41, 0.34, 1.94], "Si13": [-2.27, 4.45, 0.64], "O175": [-2.71, -4.01, -1.72], "Si1": [4.22, 2.95, -0.7], "O146": [1.7, -3.35, -3.72], "O186": [-0.88, -4.0, -3.61], "O167": [-3.1, -2.54, -3.89], "Si128": [-2.46, -3.93, -3.32], "Si116": [0.49, -4.18, -4.43]}, "top, those over 0.1 Å from the start": {"H209": [0.0, 0.0, 0.0], "Si8": [1.24, -0.37, -0.85], "Si7": [-0.57, -1.99, -0.9]}, "end, those over 0.1 Å from the start": {"H209": [1.29, 1.01, 0.07], "Si8": [1.18, -0.45, -0.84], "Si14": [0.23, 1.82, 0.87], "Si7": [-0.62, -1.98, -0.91], "Si22": [1.69, 3.06, 2.19]}}, "other_routes_in_r²SCAN": ["Its top lies 0.05 eV over the given one's.", "Its top lies 0.10 eV over the given one's."], "run_times": ["r²SCAN relaxation in our DFT code (208 atoms): 37 s on 16 vCPUs (AMD EPYC).", "r²SCAN single point with a search for lower states in our DFT code, 4 runs (208 atoms): 90 to 193 s each on 16 vCPUs (AMD EPYC).", "sketches of the reaction's routes from a model of springs: 3 s on 2 vCPUs (AMD EPYC).", "searches for saddles and their ends with a learned potential, and not DFT (208 atoms): 29 s on one shared H100.", "r²SCAN single point in our DFT code, 4 runs (208 atoms): 25 to 30 s each on 16 vCPUs (AMD EPYC).", "r²SCAN relaxation of a reaction's end in our DFT code, 8 runs (208 atoms): 41 to 159 s each on 16 vCPUs (AMD EPYC, Intel Xeon).", "r²SCAN elastic band in our DFT code, 3 runs (208 atoms): 438 to 713 s each on 16 vCPUs (AMD EPYC, Intel Xeon).", "HSE06 relaxation in our DFT code (208 atoms): 221 s on 16 vCPUs (AMD EPYC).", "HSE06 single point with a search for lower states in our DFT code (208 atoms): 34 s on one H100.", "HSE06 relaxation of a reaction's end in our DFT code, 2 runs (208 atoms): 11 to 12 s each on one H200.", "HSE06 elastic band in our DFT code (208 atoms): 82 s on one H200.", "HSE06 single point with a search for lower states in our DFT code, 3 runs (208 atoms): 493 to 1,263 s each on 32 vCPUs (AMD EPYC, Intel Xeon).", "HISS single point with a search for lower states in our DFT code, 3 runs (208 atoms): 416 to 770 s each on 32 vCPUs (AMD EPYC).", "HISS single point with a search for lower states in our DFT code (208 atoms): 58 s on one H200.", "RPBE single point with a search for lower states in our DFT code, 4 runs (208 atoms): 51 to 197 s each on 16 vCPUs (AMD EPYC, Intel Xeon).", "r²SCAN displacements of hydrogen in our DFT code, 3 runs (208 atoms): 94 to 112 s each on 16 vCPUs (AMD EPYC)."]}